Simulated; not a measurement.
{"formula": "InSbTe3", "space_group": "P2_1/m", "property": "one free layer's structure and bands, and the energy to peel it off the crystal", "method": {"name": "r²SCAN+rVV10, with HSE06 for the gap that is marked so", "program": "dft", "known_error": "In our tests its exfoliation energies lay within the wide scatter of measurements for three crystals and 35% under the one measurement for a fourth, the gaps of 11 monolayers were on average a fifth narrower than tunnelling spectra give on a substrate (which itself narrows them), and the ionisation energies of three dichalcogenides were within 0.15 eV of the usual values on a substrate, so that with the narrow gaps their affinities came out 0.4 to 0.6 eV too large, while wide-gap BN's ionisation energy was 1.5 eV too small. Those tests were all without HSE06."}, "notes": ["X lies along the layer's a, and Y along its b.", "Here k is in the reciprocal vectors of the layer's cell.", "The layer's other figures leave out spin–orbit coupling.", "The shortest contact between the crystal's layers is Te–Te.", "The layer was relaxed with about 14 Å of vacuum between its images, keeping its symmetry, and wasn't tested for distortions or unstable vibrations. Its cell is converged to about 0.3% by its stress, with any steps made between relaxations in fixed cells.", "The space group and the ground state are the bulk crystal's, as are the sizes of the errors in the later notes, though their warnings about the method hold for the layer too."], "caution": "Some of these results are doubtful; see the notes after them.", "values": {"exfoliation_energy_meV_per_Å2": 19.0, "exfoliation_energy_meV_per_atom": 59, "layer_band_gap_eV": 0.06, "layer_gap_is_direct": null, "layer_least_direct_gap_eV": 0.12, "layer_least_direct_gap_at": "a point 0.9 of the way from Γ to Y", "layer_band_gap_hse06_eV": 0.18, "layer_band_gap_with_spin_orbit_eV": 0.06, "layer_ionisation_energy_eV": 5.12, "layer_electron_affinity_eV": 5.06, "layer_magnetic_order": "none", "layer_thickness_between_outermost_nuclei_Å": 7.24, "layer_strain_when_freed_percent": {"least": -0.3, "greatest": 0.0}, "layer_spacing_in_the_crystal_Å": 10.37, "shortest_contact_between_layers_Å": 4.0}, "structure": {"free_layer": {"layer_group_in_its_standard_setting": "p2_1/m11", "cell": {"a": 4.251, "b": 7.305, "gamma": 90.0}, "columns": ["element", "x", "y", "height_Å"], "atoms": [["In", 0.25, 0.9132, -1.931], ["In", 0.75, 0.0868, 1.931], ["Sb", 0.75, 0.4082, -2.014], ["Sb", 0.25, 0.5918, 2.014], ["Te", 0.25, 0.5774, -3.622], ["Te", 0.75, 0.073, -3.567], ["Te", 0.75, 0.762, -0.041], ["Te", 0.25, 0.238, 0.041], ["Te", 0.25, 0.927, 3.567], ["Te", 0.75, 0.4226, 3.622]], "relaxed_in": "r²SCAN+rVV10"}, "bulk_crystal": {"cell": {"a": 7.307, "b": 4.265, "c": 10.374, "beta": 89.34}, "sites": [["In", "2e", 0.0833, 0.25, 0.1871], ["Sb", "2e", 0.4122, 0.25, 0.8083], ["Te", "2e", 0.0808, 0.25, 0.6554], ["Te", "2e", 0.4186, 0.25, 0.3479], ["Te", "2e", 0.7631, 0.25, -0.0044]], "relaxed_in": "r²SCAN+rVV10", "starting_structure": "a calculated one from the Alexandria database"}}, "ground_state": {"method": "r²SCAN+rVV10", "program": "dft", "energy_above_hull_meV_per_atom": 13, "magnetic_order": "none"}, "notes_on_the_results": {"notes": ["The layer's gap comes out indirect, with its valence top at a point near k = (0.1, 0.4) and its conduction bottom at a point 0.9 of the way from Γ to Y, but by under 0.1 eV, too little for the method to settle.", "In HSE06, by the DFT code, at the same positions and without spin–orbit coupling, the layer's gap is 0.18 eV, direct or nearly so. The crystal's gap in HSE06 is zero.", "In the DFT code's r²SCAN+rVV10, the layer's gap is 0.06 eV with spin–orbit coupling and 0.06 eV without. The gaps alone don't show whether it has inverted the bands.", "The remaining notes are on the crystal's structure and ground state.", "The crystal's relaxation moved far from the starting structure.", "The ground state's bands, in r²SCAN+rVV10, touch or overlap only slightly, and that functional can close a real gap."]}, "run_times": {"this_property": ["r²SCAN+rVV10 single point, 11 runs (10 atoms): from 11 s (104 k-points, cell with vacuum) to 38 s (728 k-points) on 16 vCPUs (AMD EPYC), summing to 5.0 min.", "r²SCAN+rVV10 single point (10 atoms, 48 k-points, cell with vacuum): 17 s on 4 vCPUs (AMD EPYC).", "r²SCAN+rVV10 relaxation in a fixed cell, 4 runs (10 atoms, 104 k-points, cell with vacuum): from 17 s to 36 s (both of those: 4 steps) on 16 vCPUs, summing to 89 s.", "r²SCAN+rVV10 single point with band energies, 8 runs (10 atoms, cell with vacuum): from 10 s (80 k-points, bands at 20 k-points) to 29 s (104 k-points, bands at 115 k-points) on 16 vCPUs (AMD EPYC), summing to 2.5 min.", "HSE06 single point with band energies, 5 runs (10 atoms): from 34 s (18 k-points, bands at 6 k-points, cell with vacuum) to 53 s (18 k-points, bands at 11 k-points, cell with vacuum) on 32 vCPUs, summing to 3.9 min.", "r²SCAN+rVV10+SOC single point with band energies, 2 runs (10 atoms, 48 k-points, cell with vacuum): 51 s (with a search for the band edges over many further k-points) and 68 s (bands at 17 k-points) on 16 vCPUs (AMD EPYC).", "Together these used 5.0 vCPU-hours."]}}